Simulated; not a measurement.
{"formula": "AlVO4", "space_group": "Cmcm", "property": "Seebeck coefficient against doping and temperature", "of": {"carriers": "electrons"}, "method": {"name": "Boltzmann equation at a constant relaxation time, on HSE06's bands with spin–orbit coupling, as our own script fitted them to its levels and r²SCAN's", "program": "The DFT code and BoltzTraP2 26.3.1", "known_error": "In our only tests with gaps over 1 eV in r²SCAN, on three oxides and TiCoSb, whose gaps reach 2.2 eV, it fell short of all 14 measured coefficients, typically by a third."}, "notes": ["BoltzTraP2 interpolated the bands from 113 k-points that symmetry leaves distinct, and misses further points near the edges by about 1 meV.", "Each mass is that of one parabolic band with as many electrons and the same conductivity or Seebeck coefficient.", "The values without an axis are for grains of all orientations side by side.", "While one sign of carrier conducts, the coefficient depends on how the relaxation time changes with energy, and not on its length. The second set of values has scattering in proportion to the density of states, which in doped crystals missed measurements by more, nearly always falling short, and sometimes had the wrong sign.", "Doping only moves the Fermi level in the static crystal's bands, which is crude at 10²¹ per cm³. Phonon drag and polarons are left out, and whether the crystal can be so doped or so heated isn't calculated.", "The remaining notes are on the crystal's structure and ground state.", "In our tests on thirteen oxides of pentavalent V, the gap in r²SCAN was from 13% narrower than the measured one to 30% wider, and more often wider."], "caution": "Some of these results are doubtful; see the notes after them.", "structure": {"cell": {"a": 5.497, "b": 8.067, "c": 5.822}, "sites": [["Al", "4a", 0, 0, 0], ["V", "4c", 0, 0.3578, 0.25], ["O", "8f", 0, 0.2334, 0.0257], ["O", "8g", 0.2286, 0.9807, 0.25]], "relaxed_in": "r²SCAN", "starting_structure": "a calculated one from the Alexandria database"}, "values": {"net_doping_per_cm3": [1e+18, 1e+19, 1e+20, 1e+21], "seebeck_coefficient_microvolt_per_K": {"300 K": [-753, -555, -363, -202], "600 K": [-860, -662, -464, -269], "900 K": [-892, -693, -495, -297]}, "seebeck_coefficient_with_scattering_by_density_of_states_microvolt_per_K": {"300 K": [-614, -416, -225, -71], "600 K": [-759, -560, -364, -180], "900 K": [-826, -628, -430, -237]}, "seebeck_coefficient_by_axis_microvolt_per_K": {"a": {"300 K": [-740, -543, -352, -196], "600 K": [-856, -658, -460, -267], "900 K": [-889, -691, -492, -294]}, "b": {"300 K": [-778, -580, -386, -214], "600 K": [-864, -666, -467, -271], "900 K": [-892, -693, -495, -296]}, "c": {"300 K": [-741, -544, -351, -193], "600 K": [-863, -665, -467, -274], "900 K": [-900, -702, -503, -306]}}, "conductivity_over_relaxation_time_1e18_per_ohm_m_s": {"300 K": [0.0082, 0.082, 0.8, 7.0], "600 K": [0.0055, 0.055, 0.55, 5.2], "900 K": [0.0041, 0.041, 0.41, 4.0]}, "conductivity_over_relaxation_time_by_axis_1e18_per_ohm_m_s": {"a": {"300 K": [0.012, 0.12, 1.2, 9.9], "600 K": [0.0078, 0.077, 0.77, 7.3], "900 K": [0.0057, 0.057, 0.57, 5.5]}, "b": {"300 K": [0.0083, 0.083, 0.83, 7.8], "600 K": [0.0062, 0.061, 0.61, 5.9], "900 K": [0.0047, 0.047, 0.46, 4.5]}, "c": {"300 K": [0.004, 0.04, 0.39, 3.2], "600 K": [0.0026, 0.026, 0.25, 2.4], "900 K": [0.002, 0.02, 0.2, 1.9]}}, "fermi_level_above_the_conduction_band_bottom_eV": {"300 K": [-0.15, -0.09, -0.02, 0.04], "600 K": [-0.38, -0.26, -0.14, -0.02], "900 K": [-0.64, -0.46, -0.28, -0.1]}, "conductivity_mass_in_electron_masses": {"300 K": [3.4, 3.4, 3.5, 4.1], "600 K": [5.1, 5.1, 5.2, 5.4], "900 K": [6.8, 6.8, 6.9, 7.1]}, "seebeck_mass_in_electron_masses": {"300 K": [7.5, 7.5, 7.8, 9.8], "600 K": [8.6, 8.6, 8.6, 8.6], "900 K": [7.3, 7.3, 7.3, 7.1]}, "highest_power_factor_over_relaxation_time_1e10_W_per_m_K2_s": {"300 K": 28, "600 K": 38, "900 K": 35}, "doping_at_that_power_factor_per_cm3": {"300 K": 1e+21, "600 K": 1e+21, "900 K": 1e+21}, "seebeck_coefficient_at_that_power_factor_microvolt_per_K": {"300 K": -202, "600 K": -269, "900 K": -297}, "gap_of_these_bands_eV": 4.75}, "ground_state": {"method": "r²SCAN", "program": "dft", "energy_above_hull_meV_per_atom": 21, "magnetic_order": "none"}, "notes_on_the_results": {"notes": ["The bands are r²SCAN's, corrected by a fit to HSE06's own levels at 48 k-points. Near the edges the fit misses a point that is left out of it by about 4 meV, on average.", "The bands have a gap of 4.75 eV, against a gap of 3.54 eV in r²SCAN with spin–orbit coupling.", "Within 0.3 eV of their bottom, the conduction bands have minima at Γ (one valley), at Γ (one valley, 0.02 eV higher), at the zone-boundary point k = (0, 1, 0) (one valley, 0.07 eV higher), at a point near k = (0.21, 1, 0.5) (2 valleys, 0.11 eV higher) and further off at other points. Here k is in the reciprocal axes of the conventional cell. Valleys with a barrier of under 15 meV between them count as one.", "The highest power factor is sought among the dopings of 10¹⁷ to 10²¹ per cm³ that give the coefficient the carriers' own sign, and leave the Fermi level within 0.5 eV of the gap. At 300, 600 and 900 K it is still rising at one of those limits.", "The remaining notes are on the crystal's structure and ground state.", "The crystal lies 21 meV per atom above another structure of this formula, one from the Materials Project in space group P-1."]}, "run_times": {"this_property": ["r²SCAN+SOC single point with band energies, 3 runs (12 atoms, 72 k-points): from 5 s (bands at 12 k-points) to 21 s (bands at 78 k-points) on 16 vCPUs (AMD EPYC), summing to 36 s.", "Gaussian-process model of a hybrid's correction to the bands, 3 runs: 1 to 2 s each on 4 vCPUs (Intel Xeon), summing to 4 s.", "HSE06+SOC single point with band energies, 2 runs (12 atoms, 45 k-points, light settings): 35 s (bands at 16 k-points) and 79 s (bands at 20 k-points) on 16 vCPUs.", "BoltzTraP2, band interpolation and Boltzmann transport (12 atoms, 13 bands, 113 irreducible k-points): 8 s on 4 vCPUs (Intel Xeon).", "BoltzTraP2, band interpolation and search for valleys (12 atoms, 13 bands, 113 irreducible k-points): 2 s on 4 vCPUs (Intel Xeon).", "Together these used 41 vCPU-minutes."]}}